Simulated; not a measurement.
{"formula": "Na2MnUN4", "space_group": "P2/m", "property": "orbital make-up of the electronic states", "method": {"name": "r²SCAN, with Löwdin's projections of the states", "program": "our DFT code", "known_error": "In our tests on 61 crystals, our DFT code and VASP agreed within 0.05 eV on a centre and 1 point on a share nine times in ten, but another choice of orbitals often changes a share by 10 to 60% of itself, and typically moves a centre by 0.1 eV, or by 0.3 for an early metal's d and 0.7 for a metal's p."}, "notes": ["Our DFT code projects the states on free atoms' orbitals, made orthogonal by Löwdin's method, and our own script averages over energy, so counts and shares are approximate.", "A shell's centre is the mean energy of the middle 80% of its filled states, over all its element's atoms, and its marks are the means around their 10% and 90% points. Its count includes its share of the bonds, so a formally empty shell has one too.", "What a shell has below the lowest energy that is counted, as in the 2s bands of N, O and F, is left out, so its count can be short.", "Energies are from the valence-band top, and states are counted down to −12 eV. A shell may have gaps between its marks, so its centre is a mean and needn't be a level. Weight in a distant band can pull a mark far out, and the centre too.", "In reality the 5f states of U are much changed by spin–orbit coupling and by correlation, which are left out, so their figures are only a rough guide.", "The shares of the highest filled and the lowest empty state are means over any states that are degenerate with them. Those within 0.3 eV can differ, since a flatter band nearby can outweigh that state.", "The rest of the states lies in shells that aren't named, such as most elements' outer s, or in no orbital, as between the atoms. Most metals' empty p shells aren't projected on, so their neighbours' counts and shares take in part of that weight.", "The d shell of U is wide enough to take in part of the neighbours' states, so its weight in the filled states can be too high.", "The remaining notes are on the crystal's structure and ground state.", "One of its competing phases is an azide, and r²SCAN makes azides too stable beside N₂. So an azide can seem stable though the real one would release energy by giving off N₂.", "In our tests against measurement, r²SCAN bound U₂N₃ too strongly, by 0.12 to 0.15 eV per atom, though it had UN's formation energy right.", "With spin–orbit coupling a gap in r²SCAN is usually too narrow, so it needn't be nearer the real one than the gap without.", "r²SCAN can choose the wrong magnetic order, or give one to a crystal that really has none."], "caution": "The crystal's structure or ground state is in some doubt; see the notes after the results.", "structure": {"cell": {"a": 5.32, "b": 3.336, "c": 5.879, "beta": 107.4}, "sites": [["Na", "1a", 0, 0, 0], ["Na", "1e", 0.5, 0.5, 0], ["Mn", "1f", 0, 0.5, 0.5], ["U", "1g", 0.5, 0, 0.5], ["N", "2m", 0.2202, 0, 0.6864], ["N", "2n", 0.259, 0.5, 0.3105]], "relaxed_in": "r²SCAN", "starting_structure": "a calculated one from the Alexandria database"}, "values": {"filled_shells": {"Mn 3d": {"electrons_per_atom": 5.1, "centre_eV": -3.4, "lower_mark_eV": -4.8, "upper_mark_eV": -1.5}, "U 6d": {"electrons_per_atom": 1.9, "centre_eV": -3.79, "lower_mark_eV": -5.4, "upper_mark_eV": -1.8}, "U 5f": {"electrons_per_atom": 2.7, "centre_eV": -1.9, "lower_mark_eV": -4.0, "upper_mark_eV": -0.6}, "N 2p": {"electrons_per_atom": 4.0, "centre_eV": -2.76, "lower_mark_eV": -4.7, "upper_mark_eV": -1.0}}, "shares_within_0.3_eV_of_the_valence_band_top_percent": {"N 2p": 54, "U 5f": 31, "Mn 3d": 6, "the rest": 8}, "shares_within_0.3_eV_of_the_conduction_band_bottom_percent": {"Mn 3d": 35, "U 5f": 27, "N 2p": 26, "U 6d": 6, "the rest": 7}, "shares_of_the_highest_filled_state_percent": {"N 2p": 60, "U 5f": 32, "the rest": 8}, "shares_of_the_lowest_empty_state_percent": {"Mn 3d": 36, "N 2p": 29, "U 5f": 20, "U 6d": 7, "the rest": 8}}, "ground_state": {"method": "r²SCAN", "program": "our DFT code", "energy_above_hull_meV_per_atom": 9, "magnetic_order": "antiferromagnetic"}, "notes_on_the_results": {"notes": ["The remaining notes are on the crystal's structure and ground state.", "Without a U, the gap in r²SCAN of a compound with moments on an open d shell can be several times too narrow."]}, "run_times": {"this_property": ["Our DFT code, r²SCAN single point with density of states (16 atoms, 162 k-points, 935-point k-mesh for the density of states, spin-polarised): 77 s on 16 vCPUs (Intel Xeon)."]}}